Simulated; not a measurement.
{"formula": "Sc5MgCu4", "space_group": "P4/mmm", "property": "Bader charges", "method": {"name": "r²SCAN, with Bader's analysis of the density", "program": "our DFT code", "known_error": "In our tests on over 100 crystals, our DFT code's and VASP's mean charges of an element differed by 0.01 e in the median, and by about 0.3 e at most, in perchlorates, where our DFT code's match a calculation with all the electrons."}, "notes": ["Sites are numbered by element in the order of the structure's list, and are given only where an element's atoms differ by 0.05 e or more.", "A Bader charge is not an oxidation state: in a salt it's usually smaller, and in an alloy it also counts how the atoms share the space.", "Our own script averages the atoms' charges, and gives any maximum of the density on a bond between two like atoms of a non-metal or metalloid to those atoms.", "Electrons between the atoms, as in an electride, count as an atom's unless the density has a maximum there."], "values": {"mean_charges_e": {"Sc": 1.39, "Mg": -0.27, "Cu": -1.67}, "charges_of_unlike_sites_e": {"Sc1": 1.5, "Sc2": 1.5, "Sc3": 1.24, "Cu1": -1.51, "Cu2": -1.84}, "mean_basin_volumes_Å3": {"Sc": 12.8, "Mg": 24.0, "Cu": 23.8}}, "structure": {"cell": {"a": 3.238, "c": 17.45}, "sites": [["Sc", "1a", 0, 0, 0], ["Sc", "2g", 0, 0, 0.1854], ["Sc", "2g", 0, 0, 0.3687], ["Mg", "1d", 0.5, 0.5, 0.5], ["Cu", "2h", 0.5, 0.5, 0.0921], ["Cu", "2h", 0.5, 0.5, 0.2799]], "relaxed_in": "r²SCAN", "starting_structure": "a calculated one from the Alexandria database"}, "ground_state": {"method": "r²SCAN", "program": "our DFT code", "energy_above_hull_meV_per_atom": 4, "magnetic_order": "none"}, "run_times": {"this_property": ["Our DFT code, r²SCAN single point with Bader charges (10 atoms, 484 k-points): 27 s on 4 vCPUs (AMD EPYC)."]}}